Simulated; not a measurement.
{"formula": "ScCu4Sn", "space_group": "F-43m", "property": "surface energy and work function", "of": {"face": "(1 1 0)", "terminations": ["2 Cu, with ScCu2Sn at 1.24 Å beneath it as cut", "ScCu2Sn, with 2 Cu at 1.25 Å beneath it as cut"]}, "method": {"name": "r²SCAN on a slab", "program": "dft", "known_error": "In our r²SCAN tests, work functions were 0.2 eV too low on average and up to 0.7 (37 faces of 16 crystals), and five elements' mean surface energies within 21% of measurement; compounds' are untested."}, "notes": ["The surface stress is rough: in our test on one face of a metal, it went from 0.8 to 1.9 N/m with the mesh and the thickness.", "The cut breaks 20.0 Cu–Sn (2.92 Å), 20.0 Sc–Cu (2.92 Å), 17.1 Cu–Cu (2.48 to 2.50 Å) and 5.7 Sc–Sn (3.05 Å) bonds per nm², for the two new faces together.", "The slab's two sides differ, so its energy and stress are their means, and any pair of numbers is in the order of the terminations.", "The slab is bare and stoichiometric. A learned potential (PET-OMat) chose its cut and starting positions, from which r²SCAN relaxed it, with its middle held. A reconstruction may have been missed, and no other thickness was tried.", "The values leave out spin–orbit coupling."], "structure": {"cell": {"a": 7.041}, "sites": [["Sc", "4a", 0, 0, 0], ["Cu", "16e", 0.6255, 0.6255, 0.6255], ["Sn", "4c", 0.25, 0.25, 0.25]], "relaxed_in": "r²SCAN", "starting_structure": "a calculated one from the Materials Project", "slab": {"atoms": 30, "thickness_A": 12.4, "surface_cell": {"a": 4.98, "b": 7.04, "gamma": 90.0}}}, "values": {"mean_surface_energy_J_per_m2": 1.21, "work_function_eV": [4.06, 4.0], "mean_tensile_surface_stress_averaged_over_directions_N_per_m": 1.9, "outer_atoms_move_out_from_slab_middle_A": [{"Cu": -0.18}, {"Cu": -0.09, "Sc": -0.06, "Sn": -0.02}]}, "ground_state": {"method": "r²SCAN", "program": "dft", "energy_above_hull_meV_per_atom": 98, "magnetic_order": "none"}, "notes_on_the_results": {"notes": ["Another cut of this face gives 1.14 J/m²."]}, "run_times": {"this_property": ["The learned potential PET-OMat, first guess at the structure, which DFT may not use (6 atoms): 7 s on 4 vCPUs (AMD EPYC).", "The learned potential PET-OMat, screening and relaxations of candidate slabs, 3 runs (at most 112 atoms): from 35 s (1 face) to 2.6 min (7 faces) on 16 vCPUs, summing to 3.9 min.", "r²SCAN relaxation in a fixed cell (24 atoms, 64 k-points, cell with vacuum, 5 steps): 89 s on 4 vCPUs (Intel Xeon Platinum 8488C).", "r²SCAN relaxation in a fixed cell, 4 runs (cell with vacuum): from 51 s (24 atoms, 64 k-points, 4 steps) to 99 s (30 atoms, 48 k-points, 5 steps) on 16 vCPUs (Intel Xeon), summing to 5.5 min.", "r²SCAN single point, 5 runs: from 86 s (6 atoms, 1,936 k-points) to 4.2 min (12 atoms, 1,216 k-points) on 4 vCPUs (Intel Xeon), summing to 11 min.", "r²SCAN single point, 4 runs (cell with vacuum): from 31 s (24 atoms, 121 k-points) to 1.9 min (30 atoms, 88 k-points) on 16 vCPUs (Intel Xeon), summing to 5.3 min.", "Together these used 4.8 vCPU-hours.", "These runs were for 5 cuts of its faces together."]}}